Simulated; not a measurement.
{"formula": "KSc2F7", "space_group": "Cmmm", "property": "elastic stiffness", "method": {"name": "r²SCAN, from the stresses under strains of about 1% with the atoms relaxed, at 0 K", "program": "dft", "known_error": "In our tests of r²SCAN on semiconductors and insulators without moments, the bulk modulus was typically 6% from the measured one (167 crystals), and the shear modulus 4%, mostly too high (57)."}, "notes": ["The constants are the independent ones, in Voigt's notation, with x along a and y in the plane of a and b.", "The first three moduli are a polycrystal's, as Hill's means of Reuss's and Voigt's bounds, and they give the sound speeds and the Debye temperature. The hydrostatic bulk modulus is a single crystal's, in the limit of zero pressure. The minimum conductivity is Cahill's estimate of what vibrations alone would carry in the same solid fully disordered, at high temperature, and isn't the crystal's.", "An elastically stable crystal can still have unstable vibrations.", "The remaining notes are on the crystal's structure and ground state.", "The gap of a halide in r²SCAN is typically 25 to 35% too narrow, by our tests."], "caution": "Some of these results are doubtful; see the notes after them.", "structure": {"cell": {"a": 6.525, "b": 10.59, "c": 4.043}, "sites": [["K", "2a", 0, 0, 0], ["Sc", "4j", 0, 0.3068, 0.5], ["F", "2c", 0.5, 0, 0.5], ["F", "4i", 0, 0.2968, 0], ["F", "8q", 0.1893, 0.1444, 0.5]], "relaxed_in": "r²SCAN", "starting_structure": "a calculated one from the Materials Project"}, "values": {"bulk_modulus_GPa": 82.5, "shear_modulus_GPa": 38.1, "young_modulus_GPa": 99.0, "poisson_ratio": 0.3, "elastically_stable": true, "elastic_constants_GPa": {"C11": 199, "C12": 52.0, "C13": 23.2, "C22": 124, "C23": 27.9, "C33": 231, "C44": 18.0, "C55": 22.9, "C66": 33.5}, "density_g_per_cm3": 3.11, "hydrostatic_bulk_modulus_GPa": 80.5, "bulk_modulus_bounds_GPa": [80.5, 84.4], "shear_modulus_bounds_GPa": [31.3, 44.9], "universal_anisotropy_index": 2.2, "bulk_over_shear_modulus": 2.16, "young_moduli_along_x_y_z_GPa": [176, 108, 224], "linear_compressibilities_along_x_y_z_per_TPa": [3.06, 6.07, 3.29], "longitudinal_sound_speed_km_per_s": 6.54, "transverse_sound_speed_km_per_s": 3.5, "mean_sound_speed_km_per_s": 3.91, "debye_temperature_K": 483, "minimum_lattice_thermal_conductivity_W_per_m_K": 1.3}, "ground_state": {"method": "r²SCAN", "program": "dft", "energy_above_hull_meV_per_atom": 0, "magnetic_order": "none"}, "notes_on_the_results": {"notes": ["The crystal is so anisotropic that its polycrystal's shear modulus, and what follows from that, is only a rough guide."]}, "run_times": {"this_property": ["r²SCAN relaxation in a fixed cell for the elastic constants, 6 runs (10 atoms, 120 k-points): from 7 s to 8 s (both of those: 4 steps) on 16 vCPUs (AMD EPYC), summing to 47 s.", "r²SCAN relaxation in a fixed cell for the elastic constants (10 atoms, 120 k-points, 1 step): 8 s on 4 vCPUs (AMD EPYC).", "Together these used 13 vCPU-minutes."]}}